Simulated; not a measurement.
{"formula": "Ba4Se3S", "space_group": "R-3m", "property": "electronic permittivity and Born charges", "method": {"name": "HSE06 perturbation theory, with the ions held, on the structure from r²SCAN+rVV10", "program": "dft", "known_error": "In our tests of HSE06 on 19 crystals without moments, the electronic permittivity was typically 2% from the measured one, and at worst 35% too low."}, "notes": ["The indices and the reflectance, at normal incidence, hold well below the gap and above the vibrations, and the polarisability is by Clausius and Mossotti's relation. A single permittivity is a mean over directions, and the single index and the reflectance follow from the mean electronic permittivity. The principal indices are listed lowest first, and the birefringence is their spread.", "Tensors have x along a and y in the plane of a and b, and a Born tensor is that of the atom at its site's listed position, with a row for each direction of the field. An element's sites are numbered in the structure's order.", "The structure's stability wasn't tested in HSE06.", "The remaining notes are on the crystal's structure and ground state.", "The gap in r²SCAN+rVV10 is typically 20 to 30% too narrow, by our tests."], "caution": "Some of these results are doubtful; see the notes after them.", "structure": {"cell": {"a": 4.633, "c": 45.418}, "sites": [["Ba", "6c", 0, 0, 0.127], ["Ba", "6c", 0, 0, 0.3757], ["Se", "3a", 0, 0, 0], ["Se", "6c", 0, 0, 0.2487], ["S", "3b", 0, 0, 0.5]], "relaxed_in": "r²SCAN+rVV10", "starting_structure": "a guess, made by putting other elements into another crystal's structure, and relaxing or resizing it with learned potentials"}, "values": {"electronic_permittivity": 4.59, "refractive_index": 2.14, "principal_refractive_indices": [2.142, 2.144, 2.144], "birefringence": 0.001, "reflectance_below_the_gap": 0.132, "electronic_polarisability_Å3_per_formula_unit": 36.6, "electronic_permittivity_tensor": [[4.6, 0, 0], [0, 4.6, 0], [0, 0, 4.59]], "born_charges_e": [{"site": "Ba1", "mean": 2.57, "tensor": [[2.56, 0, 0], [0, 2.56, 0], [0, 0, 2.59]]}, {"site": "Ba2", "mean": 2.51, "tensor": [[2.52, 0, 0], [0, 2.52, 0], [0, 0, 2.49]]}, {"site": "Se1", "mean": -2.51, "tensor": [[-2.52, 0, 0], [0, -2.52, 0], [0, 0, -2.49]]}, {"site": "Se2", "mean": -2.5}, {"site": "S", "mean": -2.65, "tensor": [[-2.63, 0, 0], [0, -2.63, 0], [0, 0, -2.69]]}]}, "ground_state": {"method": "r²SCAN+rVV10", "program": "dft", "energy_above_hull_meV_per_atom": 3, "magnetic_order": "none"}, "notes_on_the_results": {"notes": ["Those differ slightly, which adds to the error of any difference between the runs, and can by itself fail a check.", "The field's k-mesh was a little too coarse. So HSE06's response is corrected by two thirds of the change that r²SCAN shows from that mesh to a converged one, since HSE06's electronic permittivity changed by about that share in our tests. Uncorrected, the mean electronic permittivity is 4.53."]}, "run_times": {"this_property": ["HSE06 single point (8 atoms, 16 k-points): 7 s on 16 vCPUs (AMD EPYC).", "HSE06 DFPT permittivity and Born charges with their ground state (8 atoms, 16 k-points): 5.8 min on 16 vCPUs (AMD EPYC).", "r²SCAN DFPT permittivity and Born charges with their ground state (8 atoms, 16 k-points): 1.8 min on 4 vCPUs (Intel Xeon).", "r²SCAN DFPT permittivity and Born charges with their ground state (8 atoms, 64 k-points, further k-points of its own for the field's response): 22 s on 16 vCPUs (AMD EPYC).", "Together these used 1.8 vCPU-hours."]}}